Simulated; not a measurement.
{"formula": "CaCrTeO6", "space_group": "P-31c", "property": "band gap", "method": {"name": "HSE06, without phonons or spin–orbit coupling, but for the values that name the coupling", "program": "dft", "known_error": "In our tests on 44 magnetic insulators of 3d metals, HSE06 missed the measured gap, mostly an edge of absorption, by 0.7 eV on average, and was usually too wide."}, "notes": ["Whether the gap is direct is judged in the zone of the magnetic cell, which is twice as large as the crystal's primitive cell and folds its bands.", "Excitations within a partly filled d shell can absorb light far below this gap.", "That is with the moments along c, and is only an estimate, since a magnet's band edges may be other states in the two methods.", "The remaining notes are on the crystal's structure and ground state.", "r²SCAN can choose the wrong magnetic order, or give one to a crystal that really has none."], "caution": "The crystal's structure or ground state is in some doubt; see the notes after the results.", "structure": {"cell": {"a": 5.083, "c": 10.082}, "sites": [["Ca", "2b", 0, 0, 0], ["Cr", "2c", "1/3", "2/3", 0.25], ["Te", "2d", "2/3", "1/3", 0.25], ["O", "12i", -0.0021, 0.373, 0.6444]], "relaxed_in": "r²SCAN", "starting_structure": "a calculated one from the Alexandria database"}, "values": {"band_gap_eV": 2.82, "gap_type": "indirect", "least_direct_gap_eV": 2.87, "band_gap_with_spin_orbit_eV": 2.82}, "ground_state": {"method": "r²SCAN", "program": "dft", "energy_above_hull_meV_per_atom": 17, "band_gap_eV": 0.88, "band_gap_with_spin_orbit_eV": 0.88, "magnetic_order": "antiferromagnetic"}, "notes_on_the_results": {"notes": ["Spin–orbit coupling doesn't change the gap in r²SCAN on this structure, and so is taken not to change HSE06's.", "The remaining notes are on the crystal's structure and ground state.", "In its magnetic order, a distortion strains the crystal by up to 1.7% and shifts atoms by up to 0.06 Å, which is averaged out in the structure that is given."]}, "run_times": {"this_property": ["HSE06 single point with band energies (36 atoms, 16 k-points, bands at 5 k-points, spin-polarised): 2.0 min on 16 vCPUs (AMD EPYC)."]}}